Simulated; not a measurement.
{"formula": "SrRh5P3", "space_group": "Cmcm", "property": "plasma frequency and Fermi velocity", "method": {"name": "r²SCAN", "program": "The DFT code and BoltzTraP2 26.3.1", "known_error": "In our tests on 28 metals, its plasma frequencies missed the measured ones by 13% in the median and were mostly too high, most of all in the magnets Fe and FeSn, at 1.7 and 2.6 times the measured."}, "notes": ["BoltzTraP2 interpolated the bands from 918 irreducible k-points. The sums over the Fermi surface are at 300 K, without spin–orbit coupling. The plasma frequency is Drude's, unscreened. All electrons are taken to have one mean free path λ, which isn't calculated. Correlations that make electrons heavier are left out."], "structure": {"cell": {"a": 3.891, "b": 12.095, "c": 12.194}, "sites": [["Sr", "4c", 0, 0.1549, 0.25], ["Rh", "4a", 0, 0, 0], ["Rh", "8f", 0, 0.2078, 0.5729], ["Rh", "8f", 0, 0.4388, 0.14], ["P", "4c", 0, 0.888, 0.25], ["P", "8f", 0, 0.388, 0.5423]], "relaxed_in": "r²SCAN", "starting_structure": "a calculated one from the Alexandria database"}, "values": {"plasma_frequency_eV": 2.05, "rms_fermi_velocity_1e5_m_per_s": 2.85, "resistivity_times_mean_free_path_1e-16_ohm_m2": 35.5, "lowest_plasma_frequency_eV": 1.87, "highest_plasma_frequency_eV": 2.19, "resistivity_times_mean_free_path_along_best_axis_1e-16_ohm_m2": 31.5, "resistivity_times_mean_free_path_along_worst_axis_1e-16_ohm_m2": 40.7}, "ground_state": {"method": "r²SCAN", "program": "dft", "energy_above_hull_meV_per_atom": 78, "magnetic_order": "none"}, "notes_on_the_results": {"notes": ["The plasma frequency is 2.19 eV along a, 2.08 along b and 1.87 along c, with a root mean square of 2.05. On their own k-mesh, these sums have 0.32 states per eV and atom at the Fermi level.", "The resistivity times λ is 31.5 × 10⁻¹⁶ Ω m² along a, 35.5 along b and 40.7 along c, with a harmonic mean of 35.5."]}, "run_times": {"this_property": ["r²SCAN single point with band energies, 8 runs (18 atoms, 180 k-points): from 26 s (bands at 66 k-points) to 80 s (bands at 320 k-points) on 16 vCPUs (Intel Xeon), summing to 6.2 min.", "BoltzTraP2, band interpolation and Boltzmann transport, 4 runs (18 atoms): from 3 s (7 bands, 66 irreducible k-points) to 6 s (8 bands, 918 irreducible k-points) on 4 vCPUs (Intel Xeon), summing to 15 s.", "Together these used 1.7 vCPU-hours."]}}